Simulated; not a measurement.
{"formula": "Hg2SnCl2", "space_group": "R-3m", "property": "refractive index and optical absorption", "method": {"name": "r²SCAN+rVV10 by independent particles, moved to HSE06's gap, without excitons, local fields, phonons or spin–orbit coupling", "program": "dft", "known_error": "In our tests on 54 crystals with direct gaps over 1.2 eV, it missed the refractive index measured below the gap by 3% on average, while Abbe numbers were about a quarter too high, and absorption near the edge was often only half the measured."}, "notes": ["Local fields would lower the index and the absorption most for light polarised perpendicular to its layers. In our tests on four layered semiconductors, that index less the one within the layers was 0.2 to 0.6 too high, so a large birefringence may be half the real one, and a small one many times too small or of the wrong sign. If p, d or f levels of Hg form a band edge, spin–orbit coupling mixes them, which can shrink the spread between polarisations.", "The onsets share the error of HSE06's gap. In our tests on 150 semiconductors to which it gave 1 to 4 eV, HSE06 missed the measured gap by 0.3 eV on average, and was up to about 1 eV too narrow in ionic ones.", "Coordinates of k are in the reciprocal axes of the conventional cell.", "The remaining notes are on the crystal's structure and ground state.", "The gap in r²SCAN+rVV10 is typically 20 to 30% too narrow, by our tests."], "caution": "Some of these results are doubtful; see the notes after them.", "values": {"refractive_index_at_long_wavelengths": 2.54, "electronic_permittivity": 6.47, "refractive_index_at_589_nm": 2.93, "refractive_index_at_589_nm_by_polarisation": {"across c": 2.91, "along c": 2.99}, "birefringence_at_long_wavelengths": 0.077, "birefringence_at_589_nm": 0.088, "abbe_number": null, "onset_of_direct_absorption_at_1_per_μm_eV": 1.56, "onset_above_band_gap_eV": 0.06, "onset_of_direct_absorption_at_10_per_μm_eV": 2.43, "direct_absorption_at_589_nm_per_μm": 2.7, "efficiency_of_an_ideal_solar_cell_0.5_μm_thick_by_direct_absorption_percent": 27.9}, "structure": {"cell": {"a": 4.159, "c": 31.742}, "sites": [["Hg", "6c", 0, 0, 0.1344], ["Sn", "3a", 0, 0, 0], ["Cl", "6c", 0, 0, 0.3817]], "relaxed_in": "r²SCAN+rVV10", "starting_structure": "a calculated one from the Alexandria database"}, "ground_state": {"method": "r²SCAN+rVV10", "program": "dft", "energy_above_hull_meV_per_atom": 165, "magnetic_order": "none"}, "notes_on_the_results": {"notes": ["Every transition is moved up by 0.26 eV, which makes the least direct gap 1.50 eV, as in HSE06. That is also its band gap.", "The transition across r²SCAN+rVV10's least direct gap, at the zone-boundary point k = (0, 0, 1.5), is allowed: its Kane energy 2|p|²/m is 1.49 eV, as a mean over polarisations (0.00 across c and 4.5 along c).", "Some polarisation reaches 1 per μm at 1.51 eV, and at 2.37 eV all of them do, a spread of 0.86 eV. By axis, it is first reached at 2.37 eV across c and 1.51 eV along c.", "Up to 9 eV, the mean ε₂, smoothed by 0.1 eV, has peaks of 8.7 at 3.4 eV, 6.0 at 4.2 eV, 12 at 5.4 eV and 4.9 at 7.6 eV.", "Light of 589 nm lies above the direct gap, so the index there is the real part of a complex one, which we haven't tested and which can change fast with the wavelength. The mean index rises by 0.3329 from 656 to 486 nm, for an Abbe number of 5.8, which doesn't count, since the crystal absorbs at or near those wavelengths.", "Sunlight (AM1.5G) offers 28.9 mA/cm² above the band gap of 1.50 eV, of which a film 500 nm thick on a mirror, with no reflection at its front, absorbs 25.2. With only the radiative loss of a perfect absorber with that gap, a film's efficiency would be 27.9%."]}, "run_times": {"this_property": ["HSE06 single point with band energies (5 atoms, 100 k-points, bands at 2 k-points): 15 s on 16 vCPUs (Intel Xeon).", "r²SCAN+rVV10 single point with independent-particle optics (5 atoms, 98 k-points, 63 bands, k·p interpolation between the k-points): 31 s on 4 vCPUs (Intel Xeon).", "r²SCAN+rVV10 single point with independent-particle optics (5 atoms, 98 k-points, 1 k-point for the optics, 9 empty bands): 16 s on 4 vCPUs (Intel Xeon).", "Together these used 7.1 vCPU-minutes."]}}